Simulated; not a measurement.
{"formula": "Ba2LaAg5S6", "space_group": "C2/m", "property": "point defect", "of": {"defect": "K on Ba's site"}, "method": {"name": "r²SCAN supercell at one k-point, searched from several starting structures in PBEsol, corrected for its size, and set against HSE06's band edges", "program": "VASP 6.6.1, with our DFT code for the band edges and the permittivity, and pydefect 0.10.1 for the correction", "known_error": "Twenty-four acceptors' levels were 0.26 eV from measured ones on average, and mostly too deep; formation energies were 0.5 eV off for Schottky and Frenkel pairs, nearly all in halides, and a like calculation of neutral oxygen vacancies was 0.8 eV off."}, "notes": ["Charges from +1 to −1 were calculated, in a supercell of 56 atoms whose images lie 9.5 Å apart. There, at one mean-value k-point, away from Γ, VASP relaxed ten defect structures with PBEsol, and then, with r²SCAN, the best at each charge that the defect held. A relaxation stops, often at its first step in the second functional, once it is predicted to gain under 4 meV more in the first or 8 meV in the second, and that gain is counted. One that runs out of steps may have up to 50 meV left. The size correction (after Kumagai and Oba) uses a static permittivity of 13.2 to 14.9 by axis.", "Only the nearest neighbours are listed, so longer bonds may be left out.", "The remaining notes are on the crystal's structure and ground state.", "r²SCAN puts Cu's and Ag's filled d levels too high, so such a compound's gap is typically 0.6 to 1.1 eV too narrow, and can close."], "caution": "Some of these results are doubtful; see the notes after them.", "values": {"host_band_gap_eV": 2.25, "stable_charges": [0, -1], "transition_levels": [{"charges": "0/-1", "above_valence_band_eV": 0.06, "below_conduction_band_eV": 2.19, "kind": "shallow acceptor"}], "formation_energy_with_fermi_level_at_valence_band_top_eV": {"0": 0.77, "-1": 0.83}, "formation_energy_with_fermi_level_in_mid_gap_eV": -0.29, "growth_for_these_energies": {"favours_the_defect": "most", "chemical_potentials_from_elements_at_0_K_eV": {"K": -2.35, "Ba": -4.94}, "in_equilibrium_with": ["solid BaS₃ from the Materials Project", "solid LaS₂ from the Materials Project", "solid KAg₅S₃ from the Materials Project", "solid KLaS₂ from the Materials Project"]}}, "structure": {"cell": {"a": 14.033, "b": 4.266, "c": 11.261, "beta": 94.75}, "sites": [["Ag", "2a", 0, 0, 0], ["Ag", "4i", 0.0195, 0, 0.2533], ["Ag", "4i", 0.3563, 0, 0.0358], ["Ba", "4i", 0.251, 0, 0.709], ["La", "2d", 0, 0.5, 0.5], ["S", "4i", 0.1322, 0, 0.4477], ["S", "4i", 0.1581, 0, 0.0996], ["S", "4i", 0.414, 0, 0.2574]], "relaxed_in": "r²SCAN", "starting_structure": "a measured one from the Crystallography Open Database"}, "ground_state": {"method": "r²SCAN", "program": "our DFT code", "energy_above_hull_meV_per_atom": 0, "magnetic_order": "none"}, "notes_on_the_results": {"notes": ["Aligned by the mean electrostatic potential, HSE06's valence-band top lies 0.47 eV below r²SCAN's, and its conduction-band bottom 0.10 eV above r²SCAN's, whose gap is 1.68 eV with the supercell's settings. Unless it is said below, a deep level stays put while those edges move, so its depth changes by that edge's shift.", "The level (0/−1) is shallow: no deeper state of its hole was found by a search that began in PBEsol, and a hydrogen-like model with a calculated band mass of 0.94 free-electron masses binds it by roughly 0.064 eV.", "At a charge of −1, it has 7 S at 3.25 to 3.34 Å and 4 Ag at 3.83 to 3.88 Å, where Ba had 7 S at 3.19 to 3.29 Å and 4 Ag at 3.85 Å.", "Much of the conduction-band bottom lies on La, whose 4f levels r²SCAN misplaces, so the defect's levels are less sure than usual.", "With the Fermi level at the valence-band top, the formation energy is 1.63 eV at a charge of +1. By these runs that charge is never stable, and in a larger cell the defect may not keep it.", "With the Fermi level less than 1.42 eV below the conduction-band bottom its energy is below zero, so it would form until it had pushed the Fermi level back."]}, "run_times": {"this_property": ["Our DFT code, r²SCAN single point (14 atoms, 36 k-points): 9 s on 4 vCPUs (AMD EPYC 9R45).", "Our DFT code, HSE06 single point with band energies (14 atoms, 36 k-points, bands at 2 k-points): 2.4 min on 16 vCPUs (AMD EPYC).", "Our DFT code, r²SCAN single point with band energies (14 atoms, 60 k-points, bands at 4 k-points): 10 s on 4 vCPUs (AMD EPYC).", "Our DFT code, r²SCAN DFPT Γ-point phonons, permittivity and Born charges with their ground state (14 atoms, 60 k-points, further k-points of its own for the field's response): 69 s on 16 vCPUs (AMD EPYC).", "pydefect, finite-size charge corrections, 10 runs: 2 to 3 s each on 4 vCPUs (AMD EPYC), summing to 22 s.", "Its runs, timed or not, include those on the perfect crystal, and any on an element, but not those behind its hull of competing phases."]}}